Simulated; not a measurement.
{"formula": "ScAu3", "space_group": "Pmmn", "property": "surface energy and work function", "of": {"face": "(0 1 0)", "termination": "half a plane of ScAu, with 2 Au at 1.47 Å beneath it as cut"}, "method": {"name": "r²SCAN on a slab", "program": "dft", "known_error": "In our r²SCAN tests, work functions were 0.2 eV too low on average and up to 0.7 (37 faces of 16 crystals), and five elements' mean surface energies within 21% of measurement; compounds' are untested."}, "notes": ["The surface stress is rough: in our test on one face of a metal, it went from 0.8 to 1.9 N/m with the mesh and the thickness.", "The cut leaves half of one plane on each side, and a face that ends in a whole plane can have very different values.", "The cut breaks 24.6 Au–Au (2.88 to 2.99 Å) and 24.6 Sc–Au (2.88 to 2.98 Å) bonds per nm², for the two new faces together.", "The slab is bare and stoichiometric. A learned potential (PET-OMat) chose its cut and starting positions, from which r²SCAN relaxed it. A reconstruction may have been missed, and no other thickness was tried.", "The values leave out spin–orbit coupling."], "caution": "The crystal's structure or ground state is in some doubt; see the notes after the results.", "values": {"surface_energy_J_per_m2": 1.27, "work_function_eV": 3.81, "tensile_surface_stress_averaged_over_directions_N_per_m": 1.1, "outer_atoms_move_out_from_slab_middle_A": {"Sc": -0.28, "Au": -0.12}}, "structure": {"origin_choice": 2, "cell": {"a": 4.861, "b": 5.894, "c": 5.01}, "sites": [["Sc", "2a", 0.25, 0.25, 0.1549], ["Au", "2b", 0.25, 0.75, 0.1563], ["Au", "4e", 0.25, 0.5022, 0.6618]], "relaxed_in": "r²SCAN", "starting_structure": "a calculated one from the Materials Cloud three-dimensional crystals database, as copied in the data set Massive Atomic Diversity", "slab": {"atoms": 48, "thickness_A": 17.7, "surface_cell": {"a": 4.86, "b": 10.02, "gamma": 90.0}}}, "ground_state": {"method": "r²SCAN", "program": "dft", "energy_above_hull_meV_per_atom": 10, "magnetic_order": "none"}, "notes_on_the_results": {"notes": ["Another cut of this face gives 1.27 J/m², as the mean of its two sides.", "Another cut of this face gives 1.2 J/m².", "The remaining notes are on the crystal's structure and ground state.", "Learned potentials relaxed some other structures of this formula and put them higher, and DFT didn't calculate them, so one may still be lower."]}, "run_times": {"this_property": ["The learned potential PET-OMat, first guess at the structure, which DFT may not use (8 atoms): 9 s on 4 vCPUs (AMD EPYC).", "The learned potential PET-OMat, screening and relaxations of candidate slabs, 3 runs (at most 112 atoms): from 22 s (1 face) to 2.2 min (13 faces) on 16 vCPUs, summing to 3.0 min.", "r²SCAN relaxation in a fixed cell, 5 runs (cell with vacuum): from 29 s (24 atoms, 56 k-points, 4 steps) to 2.7 min (48 atoms, 32 k-points, 4 steps) on 16 vCPUs, summing to 7.7 min.", "r²SCAN single point, 9 runs: from 13 s (8 atoms, 1,452 k-points) to 2.6 min (48 atoms, 72 k-points, cell with vacuum) on 16 vCPUs (AMD EPYC), summing to 7.7 min.", "Together these used 4.9 vCPU-hours.", "These runs were for 5 cuts of its faces together."]}}